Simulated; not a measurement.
{"formula": "SrAg2SnSe2S2", "space_group": "C2", "property": "second-order optical susceptibility", "method": {"name": "r²SCAN perturbation theory to third order, for the electrons at low frequency with the ions held, on the structure from r²SCAN+rVV10", "program": "The DFT code, with our own scripts for the figures over directions", "known_error": "In our tests on CdTe, ZnGeP₂, GaAs and ZnO, whose gaps in r²SCAN are under 1.5 eV, the largest entries were 1.2, 1.2, 1.35 and 3.2 times those measured with infrared light (ZnO's by Zu et al., arXiv:2304.14532), and a smaller entry was far rougher."}, "notes": ["The response has local fields but no excitons, and keeps r²SCAN's own gap, which is about 0.4 eV on its k-mesh, though a mesh can miss the band edges.", "d is half of χ⁽²⁾, in Voigt's notation with x along a, y along b and z normal to both. Symmetry, and Kleinman's at low frequency, gives the entries that aren't listed, and all change sign in the inverted crystal.", "A powder's d is Kurtz and Perry's root mean square over orientations, which ignores phase matching. The largest d is a size, without its sign.", "Where a cation has a lone pair, as Pb, Bi and Sn can, r²SCAN can greatly overstate the polar distortion, as it did in PbTiO₃ and Sn₂P₂S₆.", "The values leave out spin–orbit coupling.", "The remaining notes are on the crystal's structure and ground state.", "r²SCAN+rVV10 puts Cu's and Ag's filled d levels too high, so such a compound's gap is typically 0.6 to 1.1 eV too narrow, and can close."], "structure": {"cell": {"a": 10.641, "b": 7.027, "c": 7.218, "beta": 132.26}, "sites": [["Ag", "4c", 0.1878, 0, 0.6705], ["Sr", "2a", 0, -0.0101, 0], ["Sn", "2b", 0, 0.5036, 0.5], ["Se", "4c", 0.1782, 0.2902, 0.8809], ["S", "4c", 0.1791, 0.6978, 0.485]], "relaxed_in": "r²SCAN+rVV10", "starting_structure": "a calculated one from the Open Quantum Materials Database"}, "values": {"powder_d_pm_per_V": 9.83, "largest_d_with_pump_and_harmonic_polarised_alike_pm_per_V": 16.0, "light_polarised_for_that_d": "at θ = 42° from z and φ = 92° from x", "d_pm_per_V": {"d23": -11.9, "d22": -9.47, "d16": 8.32, "d14": 0.72}, "refractive_indices_for_light_polarised": {"at θ = 53° from z and φ = 0° from x": 2.439, "at θ = 37° from z and φ = 180° from x": 2.684, "along b": 2.788}, "miller_ratio_pm_per_V": 0.046}, "ground_state": {"method": "r²SCAN+rVV10", "program": "dft", "energy_above_hull_meV_per_atom": 25, "magnetic_order": "none"}, "notes_on_the_results": {"notes": ["Miller's ratio is the powder's d over the cube of the mean linear susceptibility. The run bounds its own numerical error at 0.03 pm/V in an entry of d."]}, "run_times": {"this_property": ["r²SCAN DFPT Raman tensors and χ⁽²⁾ with their ground state (8 atoms, 4×4×4 k-mesh, 448-point k-mesh for the density and further k-points of its own for the field's response): 11 min on 16 vCPUs (AMD EPYC)."]}}